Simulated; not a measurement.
{"formula": "BiInCl4", "space_group": "C2/c", "property": "effective masses", "method": {"name": "r²SCAN+rVV10 without spin–orbit coupling or phonons, as the bare bands' conductivity masses, averaged over each edge's carriers at 300 K", "program": "The DFT code and BoltzTraP2 26.3.1", "known_error": "Without spin–orbit coupling, masses in compounds of Tl, Pb, Bi, Po or At can be far off, and in our tests on two lead chalcogenides were about four times the measured ones or more."}, "notes": ["A carrier's mass is the harmonic mean over directions.", "The distance to the next band is the least at one k-point, among the states within 0.1 eV of the edge.", "Spin–orbit coupling on its heavy atoms can change the masses markedly.", "Coordinates of k are in the reciprocal axes of the conventional cell.", "The remaining notes are on the crystal's structure and ground state.", "Without spin–orbit coupling, the gap in r²SCAN+rVV10 of a compound of Pb, Bi or Po can be far wider than the real one, as it is in PbTe and Bi₂Te₃.", "With spin–orbit coupling a gap in r²SCAN+rVV10 is usually too narrow, so it needn't be nearer the real one than the gap without."], "caution": "The crystal's structure or ground state is in some doubt; see the notes after the results.", "values": {"electron_mass_mₑ": 1.0, "electron_masses_by_direction_mₑ": {"at 2° from a": 0.73, "along b": 0.76, "at 2° from the normal to the ab plane": 3.5}, "electron_density_of_states_mass_mₑ": 1.2, "effective_density_of_conduction_states_at_300_K_per_cm3": 3.5e+19, "conduction_bottom_at": "zone-boundary point k = (0, 1, 0)", "distance_to_the_next_conduction_band_eV": 0.33, "hole_mass_mₑ": 1.5, "hole_masses_by_direction_mₑ": {"at 8° from the normal to the bc plane": 0.75, "at 8° from c": 2.8, "along b": 3.3}, "hole_density_of_states_mass_mₑ": 1.7, "effective_density_of_valence_states_at_300_K_per_cm3": 5.7e+19, "valence_top_at": "Γ", "distance_to_the_next_valence_band_eV": 0.51}, "structure": {"cell": {"a": 10.416, "b": 14.672, "c": 6.782, "beta": 129.13}, "sites": [["Bi", "4e", 0, 0.0734, 0.25], ["In", "4e", 0, 0.3592, 0.25], ["Cl", "8f", 0.2123, 0.0562, 0.7679], ["Cl", "8f", 0.1579, 0.1983, 0.2027]], "relaxed_in": "r²SCAN+rVV10", "starting_structure": "a calculated one from the Alexandria database"}, "ground_state": {"method": "r²SCAN+rVV10", "program": "dft", "energy_above_hull_meV_per_atom": 142, "magnetic_order": "none"}, "notes_on_the_results": {"notes": ["The remaining notes are on the crystal's structure and ground state.", "The crystal's relaxation moved far from the starting structure."]}, "run_times": {"this_property": ["r²SCAN+rVV10 single point with band energies, 5 runs (12 atoms, 36 k-points): from 6 s (bands at 46 k-points) to 37 s (bands at 320 k-points) on 16 vCPUs, summing to 87 s.", "BoltzTraP2, band interpolation and Boltzmann transport (12 atoms, 4 bands, 550 irreducible k-points): 3 s on 4 vCPUs (AMD EPYC).", "Together these used 23 vCPU-minutes."]}}